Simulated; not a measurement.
{"formula": "HfPt12Sn3", "space_group": "P4/mmm", "property": "optical response and colour of a metal", "method": {"name": "r²SCAN", "program": "dft", "known_error": "In our tests on 21 metals, its reflectance near 633 nm missed the measured one by 4 percentage points in the median, but by 19 to 28 in copper, TiN and AuAl₂, and in an earlier test by 38 in VN."}, "notes": ["The spectrum is that of independent particles, without local fields or spin–orbit coupling. The free electrons' damping isn't calculated, but taken as 0.1 eV. The transitions between bands are smeared by 0.1 eV, and their lifetimes, which would smooth peaks and dips, are left out.", "A reflectance is a flat surface's at normal incidence, and the colour is that of its mirror reflection in daylight. They and ε are means over polarisations. The film is free-standing and has that mean ε, and the sunlight is AM1.5G. The sphere is far smaller than the wavelength, and a value for a range is a mean over photon energy.", "The lowest plasmon is taken as the first energy at which ε₁ rises through zero with an ε₂ under 2, or under 5 if that zero is sharp. The strongest peak of energy loss can lie far higher. Over 8 eV ε₁ often grazes zero, so the plasmon can be many eV wide, and another zero could have counted. Its energy hasn't been tested against measurement."], "values": {"unscreened_plasma_energy_of_free_electrons_eV": 1.99, "least_unscreened_plasma_energy_over_polarisations_eV": 1.72, "polarisation_of_plasmon_and_onset": "across c", "lowest_plasmon_eV": 22.7, "interband_onset_eV": null, "reflectance_percent": {"450 nm": 57, "550 nm": 62, "633 nm": 59, "650 nm": 58}, "permittivity_at_633_nm": {"ε1": 20, "ε2": 38}, "interband_ε2": {"0.5 eV": 16, "0.75 eV": 19, "1 eV": 23, "1.25 eV": 31, "1.5 eV": 30, "2 eV": 39, "3 eV": 21, "5 eV": 8.9}, "colour_CIELAB": {"L*": 83, "a*": -3, "b*": 3, "C*": 4}, "sunlight_absorbed_by_an_opaque_piece_percent": 43, "daylight_through_a_10_nm_film_percent": 11, "width_of_hyperbolic_range_eV": 0.0, "absorption_of_a_small_sphere_in_water_um2_per_um3": {"400 to 700 nm": 8.9, "700 to 1350 nm": 2.3}, "mean_interband_ε2_from_800_to_2500_nm": 24}, "structure": {"cell": {"a": 4.016, "c": 16.124}, "sites": [["Hf", "1a", 0, 0, 0], ["Pt", "1c", 0.5, 0.5, 0], ["Pt", "1d", 0.5, 0.5, 0.5], ["Pt", "2h", 0.5, 0.5, 0.2491], ["Pt", "4i", 0, 0.5, 0.122], ["Pt", "4i", 0, 0.5, 0.3747], ["Sn", "1b", 0, 0, 0.5], ["Sn", "2g", 0, 0, 0.2499]], "relaxed_in": "r²SCAN", "starting_structure": "a calculated one from the Alexandria database"}, "ground_state": {"method": "r²SCAN", "program": "dft", "energy_above_hull_meV_per_atom": 0, "magnetic_order": "none"}, "notes_on_the_results": {"notes": ["The free electrons' plasma energy is 1.99 eV (2.1 across c and 1.7 along c). The plasmon is given for light polarised across c, where the crystal conducts best. That polarisation's ε₁ first rises through zero at 0.29 eV, but with an ε₂ of 24 that is too damped to count as a plasmon. The lowest zero that is sharp, or has little loss, is the plasmon at 22.70 eV.", "Up to 8 eV, the mean ε₂ of the transitions between bands has a local peak of 41 at 2.1 eV. For light polarised across c, the ε₂ of the transitions between bands is already over 1 at 0.3 eV, the lowest energy that is looked at, so no onset is given. A clear window, in which it stays under 1 just above the plasmon, is looked for only where the plasmon lies under 5 eV.", "The absorption of a small sphere of it in water has no strong, clear peak between 0.5 and 5 eV, but rises to 55 μm² per μm³ by 5 eV. The sphere's plasmon needs ε₁ near −3.5 and a small ε₂.", "From 5.74 eV to 5.99 eV, ε₁ is negative for one polarisation and positive for another, and that is the widest of several such stretches. But to count as hyperbolic it has to be larger in size than ε₂ in both, and no such range is 0.05 eV wide. Within that stretch it comes nearest at 5.79 eV, where ε is −0.26 + 7.8i across c and 0.23 + 7.5i along c."]}, "run_times": {"this_property": ["r²SCAN single point with independent-particle optics (16 atoms, 256 k-points, 128-point k-mesh for the optics, 289 bands, k·p interpolation between the k-points): 2.9 min on 4 vCPUs (AMD EPYC)."]}}